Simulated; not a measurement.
{"formula": "YCo4Sn4Ge2", "space_group": "I-42m", "property": "magnetocrystalline anisotropy and orbital moments", "method": {"name": "r²SCAN with spin–orbit coupling, in the projected form, by second variation, summed by tetrahedra, without the spins' canting", "program": "dft", "known_error": "On 20 ferromagnetic metals in our tests, given their measured structures and orders, it had the measured easy direction for 16 and the anisotropy constant within a factor of two for 10, but another order can reverse its sign. r²SCAN has no unique form for spins that can tilt. On 60 random magnets with small cells, in the DFT code but with smearing, older PAW data and coarser k-meshes, the spin–orbit part in its multicollinear form, which we trust less, differed from the projected form's by a median of 21%, and had the other sign for 6."}, "notes": ["The anisotropy is for 0 K, and includes the dipolar energy. We haven't tested the orbital moments against measurements.", "The remaining notes are on the crystal's structure and ground state.", "r²SCAN puts the magnetic metals Cr, Fe and Co too low in energy beside many of their compounds, so one that has been made can seem unstable, most of all where that element is among its competing phases. r²SCAN puts grey tin, the reference for Sn, about 0.1 eV per atom too far below white tin, the metal (against the real difference in Mehl et al., arXiv:2010.07168). So a metal's formation energy can be about 0.1 eV too high for each Sn atom, as our fit to measured intermetallics also finds, with a wide scatter. That changes its energy above the hull only where elemental Sn is a competing phase."], "caution": "Some of these results are doubtful; see the notes after them.", "values": {"anisotropy_constant_MJ_per_m3": 0.05, "anisotropy_energy_meV_per_magnetic_atom": 0.015, "easy_axis": "c", "direction_is_clear_of_the_k_point_error": false, "spin_magnetisation_T": 0.08, "orbital_moments_μB": {"spins along c": {"Y": 0.004, "Co": 0.019}, "spins along a": {"Y": -0.002, "Co": 0.02}}}, "structure": {"cell": {"a": 6.352, "c": 9.475}, "sites": [["Y", "2a", 0, 0, 0], ["Co", "8i", 0.1805, 0.1805, 0.4307], ["Sn", "8i", 0.1771, 0.1771, 0.7055], ["Ge", "4c", 0, 0.5, 0]], "relaxed_in": "r²SCAN", "starting_structure": "a calculated one from the Open Quantum Materials Database"}, "ground_state": {"method": "r²SCAN", "program": "dft", "energy_above_hull_meV_per_atom": 90, "magnetic_order": "ferromagnetic"}, "notes_on_the_results": {"notes": ["Spin–orbit coupling is added to the collinear state by second variation. In r²SCAN the spin moments within atomic spheres are Co 0.40 μB.", "The easy axis comes out as c. Spins at right angles to it, along a, cost 0.0149 meV per magnetic atom more, so K = 0.050 MJ/m³, to within about 0.048 from the k-points and how they are summed. K is too near its error, so which direction is easier isn't settled.", "In meV per magnetic atom, the energy along a less that along c is made of +0.0095 from spin–orbit coupling in second variation with smearing, +0.0057 from removing the smearing and −0.0002 from the dipolar fields between the atoms (without a sample's shape). Half the change in each element's spin–orbit energy is Y −0.0002, Co −0.0009, Sn +0.0108, Ge +0.0001. That splits what two elements cause together equally between them, and would add up to the first part if second order were exact. The shares leave out what removing the smearing adds, so they are at best a rough guide to which element causes the anisotropy.", "Orbital moments are means over a site's atoms, projected on orthogonalised (Löwdin) atomic orbitals, in second variation, and positive where parallel to the atom's spin.", "The anisotropy field 2|K|/M would be 1.48 T and the hardness 2.95, but no field, magnetic hardness or energy product is given as a value, since K's sign isn't settled.", "The dipolar part is summed over the spin density of the run without spin–orbit coupling. It leaves out each atom's field on itself, taking an atom to be all the points that lie nearest to it.", "In its projected form, r²SCAN sees the spin density only along the direction that is being tested, so a tilt of the spins away from that direction has no exchange field. Symmetry lets the spins cant when they lie along some of these directions. The projected form leaves out the energy of that canting, which can exceed the whole anisotropy, and reverse its sign.", "The finest k-mesh has 5,832 points. The directions' energies are summed on it by tetrahedra, which have no smearing but converge more slowly with the k-mesh. The density, the spin and orbital moments and the elements' shares have a Gaussian smearing of 0.1 eV. The PAW data and the cutoff, of 561 eV, are the defaults of the DFT code.", "The remaining notes are on the crystal's structure and ground state.", "DFT often gives a metal weak moments that the real one lacks, so this one's may not be real."]}, "run_times": {"this_property": ["r²SCAN single point (11 atoms, 6×6×6 k-mesh, spin-polarised): 44 s on 4 vCPUs (Intel Xeon).", "NumPy and SciPy, dipolar sum over the spin density: 6 s on 4 vCPUs (Intel Xeon).", "r²SCAN single point with force-theorem magnetic anisotropy, continued from the converged state, 2 runs (11 atoms, 6×6×6 k-mesh, spin-polarised): 5.1 min (12×12×12 k-mesh for the non-self-consistent bands) and 12 min (18×18×18 k-mesh for the non-self-consistent bands) on 4 vCPUs (Intel Xeon).", "Together these used 73 vCPU-minutes."]}}